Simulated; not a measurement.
{"formula": "C14H18Br4GeN2", "space_group": "C2/m", "property": "spin–orbit splittings at the band edges", "method": {"name": "r²SCAN with spin–orbit coupling", "program": "dft", "known_error": "In our tests on 11 semiconductors with no atom heavier than tellurium, r²SCAN's split-off energies were typically 5% under the measured ones (in Carrier and Wei, arXiv:cond-mat/0403409), while its gaps are usually too narrow, and its spin splittings have had only one test against measurement (Sakano et al., arXiv:1205.3005)."}, "notes": ["The bands, and so the gap, were made self-consistent with spin–orbit coupling, with no atom moved.", "The crystal has an inversion, which with time reversal keeps every level twofold, so no band's spins are split.", "Coordinates of k are in the reciprocal axes of the conventional cell.", "The remaining notes are on the crystal's structure and ground state.", "In a crystal of molecules, the gap in r²SCAN+rVV10 was typically 35 to 45% narrower than by G₀W₀ in our tests."], "structure": {"cell": {"a": 16.232, "b": 7.216, "c": 8.077, "beta": 113.18}, "sites": [["N", "4i", 0.1296, 0, 0.9988], ["H", "4i", 0.0792, 0, 0.7211], ["H", "4i", 0.1656, 0, 0.5466], ["H", "4i", 0.1885, 0, 0.276], ["H", "4i", 0.344, 0, 0.4501], ["H", "4i", 0.3658, 0, 0.9975], ["H", "8j", 0.0915, 0.3787, 0.6475], ["H", "8j", 0.2311, 0.3784, 0.3559], ["Ge", "2a", 0, 0, 0], ["C", "4i", 0.1399, 0, 0.8425], ["C", "4i", 0.2014, 0, 0.1544], ["C", "4i", 0.224, 0, 0.8353], ["C", "4i", 0.2315, 0, 0.6568], ["C", "4i", 0.2883, 0, 0.1612], ["C", "4i", 0.2989, 0, 0.9979], ["C", "4i", 0.3661, 0, 0.3391], ["Br", "8j", 0.0454, 0.2426, 0.2315]], "relaxed_in": "r²SCAN+rVV10", "starting_structure": "a measured one from the Crystallography Open Database"}, "values": {"r²SCAN_gap_without_the_coupling_eV": 2.16, "r²SCAN_gap_with_the_coupling_eV": 2.15, "valence_top_at": "zone-boundary point k = (1, 0, 0)", "conduction_bottom_at": "zone-boundary point k = (1, 0, 0)", "valence_spin_splitting_meV": 0, "valence_spin_splitting_coefficient_α_eV_Å": 0, "conduction_spin_splitting_meV": 0, "conduction_spin_splitting_coefficient_α_eV_Å": 0}, "ground_state": {"method": "r²SCAN+rVV10", "program": "dft", "energy_above_hull_meV_per_atom": 139, "magnetic_order": "none"}, "notes_on_the_results": {"notes": ["Without the coupling, neither edge is a threefold level that lies clear of the other bands, so no split-off energy is given."]}, "run_times": {"this_property": ["r²SCAN single point (39 atoms, 30 k-points): 13 s on 4 vCPUs (Intel Xeon).", "r²SCAN single point (39 atoms, 96 k-points): 9 s on 16 vCPUs (AMD EPYC).", "r²SCAN single point with band energies, 2 runs (39 atoms, 30 k-points): 4 s (bands at 5 k-points) and 10 s (bands at 64 k-points) on 16 vCPUs (AMD EPYC).", "r²SCAN+SOC single point with band energies (39 atoms, 30 k-points, with a search for the band edges over many further k-points): 53 s on 16 vCPUs (Intel Xeon).", "Together these used 21 vCPU-minutes."]}}